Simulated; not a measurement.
{"formula": "Ba2V2O7", "space_group": "P-1", "property": "elastic stiffness", "method": {"name": "r²SCAN, from the stresses under strains of about 1% with the atoms relaxed, at 0 K", "program": "dft", "known_error": "In our tests of r²SCAN on semiconductors and insulators without moments, the bulk modulus was typically 6% from the measured one (167 crystals), and the shear modulus 4%, mostly too high (57)."}, "notes": ["The constants are the independent ones, in Voigt's notation, with x along a and y in the plane of a and b.", "The first three moduli are a polycrystal's, as Hill's means of Reuss's and Voigt's bounds, and they give the sound speeds and the Debye temperature. The hydrostatic bulk modulus is a single crystal's, in the limit of zero pressure. The minimum conductivity is Cahill's estimate of what vibrations alone would carry in the same solid fully disordered, at high temperature, and isn't the crystal's.", "An elastically stable crystal can still have unstable vibrations.", "The remaining notes are on the crystal's structure and ground state.", "A crystal with this formula and space group has been made, but this one began from another, predicted structure, and needn't have the same arrangement of atoms.", "In our tests on thirteen oxides of pentavalent V, the gap in r²SCAN was from 13% narrower than the measured one to 30% wider, and more often wider."], "caution": "The crystal's structure or ground state is in some doubt; see the notes after the results.", "values": {"bulk_modulus_GPa": 62.2, "shear_modulus_GPa": 25.1, "young_modulus_GPa": 66.4, "poisson_ratio": 0.32, "elastically_stable": true, "elastic_constants_GPa": {"C11": 128, "C12": 34.7, "C13": 39.2, "C22": 104, "C23": 44.2, "C33": 99.3, "C44": 15.2, "C55": 26.7, "C66": 23.2, "C14": 7.0, "C15": -11.8, "C16": -3.6, "C24": -0.7, "C25": 4.6, "C26": -2.4, "C34": 4.8, "C35": 3.9, "C36": -7.0, "C45": -3.2, "C46": -2.7, "C56": 0.7}, "density_g_per_cm3": 4.57, "hydrostatic_bulk_modulus_GPa": 61.3, "bulk_modulus_bounds_GPa": [61.3, 63.1], "shear_modulus_bounds_GPa": [22.9, 27.3], "universal_anisotropy_index": 0.98, "bulk_over_shear_modulus": 2.48, "young_moduli_along_x_y_z_GPa": [101, 80.4, 72.4], "linear_compressibilities_along_x_y_z_per_TPa": [4.66, 5.48, 6.16], "longitudinal_sound_speed_km_per_s": 4.57, "transverse_sound_speed_km_per_s": 2.34, "mean_sound_speed_km_per_s": 2.62, "debye_temperature_K": 309, "minimum_lattice_thermal_conductivity_W_per_m_K": 0.81}, "structure": {"cell": {"a": 7.105, "b": 7.378, "c": 7.632, "alpha": 89.06, "beta": 63.13, "gamma": 84.05}, "sites": [["Ba", "2i", 0.1986, 0.4334, 0.2257], ["Ba", "2i", 0.2591, 0.8558, 0.8059], ["V", "2i", 0.2126, 0.947, 0.3433], ["V", "2i", 0.3324, 0.339, 0.7347], ["O", "2i", 0.0357, 0.8978, 0.6071], ["O", "2i", 0.1516, 0.2315, 0.9286], ["O", "2i", 0.2174, 0.4335, 0.5983], ["O", "2i", 0.2221, 0.7986, 0.1799], ["O", "2i", 0.3699, 0.1104, 0.2334], ["O", "2i", 0.3984, 0.5082, 0.8406], ["O", "2i", 0.4453, 0.8187, 0.4017]], "relaxed_in": "r²SCAN", "starting_structure": "a guess, made by putting other elements into another crystal's structure, and relaxing or resizing it with learned potentials"}, "ground_state": {"method": "r²SCAN", "program": "dft", "energy_above_hull_meV_per_atom": 48, "magnetic_order": "none"}, "notes_on_the_results": {"notes": ["The remaining notes are on the crystal's structure and ground state.", "The crystal lies 48 meV per atom above another structure of this formula, one from the Materials Project in space group P-1 too but with its atoms arranged differently."]}, "run_times": {"this_property": ["r²SCAN relaxation in a fixed cell for the elastic constants, 13 runs (22 atoms, 60 k-points): from 19 s (7 steps) to 52 s (6 steps) on 16 vCPUs (AMD EPYC), summing to 6.8 min."]}}